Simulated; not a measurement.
{"formula": "TmCuW2O8", "space_group": "P2/c", "property": "Bader charges", "method": {"name": "r²SCAN, with Bader's analysis of the density", "program": "our DFT code", "known_error": "In our tests on ten compounds of lanthanides with 4f in the core, our DFT code's charge on the lanthanide was 0.03 to 0.08 e higher than VASP's, and no other element's differed by more."}, "notes": ["Sites are numbered by element in the order of the structure's list, and are given only where an element's atoms differ by 0.05 e or more.", "A Bader charge is not an oxidation state: in a salt it's usually smaller, and in an alloy it also counts how the atoms share the space.", "Our own script averages the atoms' charges, and gives any maximum of the density on a bond between two like atoms of a non-metal or metalloid to those atoms.", "The values leave out spin–orbit coupling.", "The remaining notes are on the crystal's structure and ground state.", "Tm is calculated as trivalent, with its 4f electrons held in the core, so their moment and levels are left out. Its PAW file is pslibrary's, regenerated with an added f projector that was set by agreement with VASP.", "r²SCAN binds monovalent Cu in oxides too weakly against divalent Cu and the metal, by about 0.1 eV for each Cu atom in our test against measurement. So it makes Cu₂O unstable against CuO and Cu, though the real one is stable. Tm's empty 4f level may really lie below the conduction band, and narrow the gap.", "r²SCAN puts Cu's and Ag's filled d levels too high, so such a compound's gap is typically 0.8 to 1.5 eV too narrow, and can close.", "The ground state's values with spin–orbit coupling are our DFT code's without it, plus the changes that VASP finds in r²SCAN, since our DFT code can't add it with our PAW files that hold 4f electrons in the core."], "structure": {"cell": {"a": 4.978, "b": 5.845, "c": 10.814, "beta": 114.51}, "sites": [["Tm", "2e", 0, 0.1844, 0.25], ["Cu", "2f", 0.5, 0.7898, 0.25], ["W", "4g", 0.2355, 0.3219, 0.9853], ["O", "4g", 0.1541, 0.4113, 0.6136], ["O", "4g", 0.2157, 0.1323, 0.1116], ["O", "4g", 0.2708, 0.1294, 0.8633], ["O", "4g", 0.3446, 0.3878, 0.4043]], "relaxed_in": "r²SCAN", "starting_structure": "a measured one from the Crystallography Open Database"}, "values": {"mean_charges_e": {"Tm": 2.29, "Cu": 0.96, "W": 3.06, "O": -1.17}, "charges_of_unlike_sites_e": {"O1": -1.17, "O2": -1.13, "O3": -1.13, "O4": -1.25}, "mean_basin_volumes_Å3": {"Tm": 12.2, "Cu": 10.9, "W": 9.1, "O": 12.7}}, "ground_state": {"method": "r²SCAN", "program": "our DFT code", "energy_above_hull_meV_per_atom": 9, "magnetic_order_without_4f_moments": "none"}, "run_times": {"this_property": ["Our DFT code, r²SCAN single point with Bader charges (24 atoms, 140 k-points): 23 s on 16 vCPUs (AMD EPYC)."]}}